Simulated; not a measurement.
{"formula": "RbNaCeS3", "space_group": "P2_1/m", "property": "spin–orbit splittings at the band edges", "method": {"name": "r²SCAN with spin–orbit coupling", "program": "dft", "known_error": "In our tests on 11 semiconductors with no atom heavier than tellurium, r²SCAN's split-off energies were typically 5% under the measured ones (in Carrier and Wei, arXiv:cond-mat/0403409), while its gaps are usually too narrow, and its spin splittings have had only one test against measurement (Sakano et al., arXiv:1205.3005)."}, "notes": ["The bands, and so the gap, were made self-consistent with spin–orbit coupling, with no atom moved.", "The crystal has an inversion, which with time reversal keeps every level twofold, so no band's spins are split.", "Coordinates of k are in the reciprocal axes of the conventional cell.", "The remaining notes are on the crystal's structure and ground state.", "r²SCAN leaves the 4f electron of trivalent Ce at the Fermi level, which can make an insulator a metal. A partly filled 4f shell has several states in r²SCAN, and a calculation can end in one that is up to 0.1 eV per atom above the lowest.", "The gap in r²SCAN+rVV10 is typically 20 to 30% too narrow, by our tests."], "caution": "The crystal's structure or ground state is in some doubt; see the notes after the results.", "structure": {"cell": {"a": 7.928, "b": 4.15, "c": 9.8, "beta": 88.04}, "sites": [["Rb", "2e", 0.0713, 0.25, 0.332], ["Na", "2e", 0.7373, 0.25, 0.0005], ["Ce", "2e", 0.4221, 0.25, 0.6856], ["S", "2e", 0.1483, 0.25, 0.8344], ["S", "2e", 0.4343, 0.25, 0.1777], ["S", "2e", 0.6884, 0.25, 0.4839]], "relaxed_in": "r²SCAN+rVV10", "starting_structure": "a calculated one from the Alexandria database"}, "values": {"r²SCAN_gap_without_the_coupling_eV": 1.25, "r²SCAN_gap_with_the_coupling_eV": 1.12, "valence_top_at": "zone-boundary point k = (0, 0, 0.5)", "conduction_bottom_at": "near k = (0, 0.46, 0.5)", "valence_spin_splitting_meV": 0, "valence_spin_splitting_coefficient_α_eV_Å": 0, "conduction_spin_splitting_meV": 0, "conduction_spin_splitting_coefficient_α_eV_Å": 0}, "ground_state": {"method": "r²SCAN+rVV10", "program": "dft", "energy_above_hull_meV_per_atom": 61, "magnetic_order": "none"}, "notes_on_the_results": {"notes": ["Without the coupling, neither edge is a threefold level that lies clear of the other bands, so no split-off energy is given.", "The remaining notes are on the crystal's structure and ground state.", "Its Ce comes out tetravalent, with no moment, which is doubtful in a compound without N, O, F or Cl: in our tests Ce was trivalent in all 30 such compounds that had a gap and a measured structure, though most of their formulas ask for that. So the real crystal, if it exists, may have moments on Ce, and then a narrower gap or none, whatever the method's usual error."]}, "run_times": {"this_property": ["r²SCAN single point, 2 runs (12 atoms): 12 s (36 k-points) and 22 s (120 k-points) on 4 vCPUs (Intel Xeon).", "r²SCAN single point with band energies (12 atoms, 36 k-points, bands at 86 k-points): 9 s on 16 vCPUs (Intel Xeon).", "r²SCAN single point with band energies (12 atoms, 36 k-points, bands at 31 k-points): 18 s on 4 vCPUs (Intel Xeon).", "r²SCAN+SOC single point with band energies (12 atoms, 36 k-points, with a search for the band edges over many further k-points): 17 s on 16 vCPUs (Intel Xeon).", "Together these used 10 vCPU-minutes."]}}